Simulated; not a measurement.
{"formula": "InAsS4", "space_group": "I-4", "property": "piezoelectric response", "method": {"name": "r²SCAN+rVV10, from the Berry phases and stresses of strained cells, the Born charges and the vibrations at Γ, at 0 K, with the response to a field in r²SCAN", "program": "dft", "known_error": "In our tests of r²SCAN on three crystals like wurtzite, d₃₃ was 2 to 20% from the measured one, and a soft crystal's coefficients, or those whose electrons' and atoms' parts largely cancel, can be much further off."}, "notes": ["The coefficients are the independent ones of one domain, in Voigt's notation, with x along a and y in the plane of a and b. e is for a held strain, and d for a free crystal.", "The remaining notes are on the crystal's structure and ground state.", "The gap in r²SCAN+rVV10 is typically 20 to 30% too narrow, by our tests."], "caution": "Some of these results are doubtful; see the notes after them.", "structure": {"cell": {"a": 5.703, "c": 9.33}, "sites": [["In", "2a", 0, 0, 0], ["As", "2c", 0, 0.5, 0.25], ["S", "8g", 0.2063, 0.2518, 0.3744]], "relaxed_in": "r²SCAN+rVV10", "starting_structure": "a calculated one from the Alexandria database"}, "values": {"largest_longitudinal_e_C_per_m2": 0.14, "largest_longitudinal_d_pC_per_N": 4.8, "largest_shear_d_pC_per_N": 22.9, "size_of_hydrostatic_d_pC_per_N": 0.0, "largest_longitudinal_g_mV_m_per_N": 58.0, "largest_thickness_coupling_k2_percent": 0.4, "largest_shear_thickness_coupling_k2_percent": 2.2, "largest_clamped_film_e31f_C_per_m2": 0.31, "largest_harvesting_figure_GPa": 1.0, "e_C_per_m2": {"e14": 0.0, "e15": -0.03, "e31": -0.19, "e36": -0.24}, "d_pC_per_N": {"d14": 0.0, "d15": -1.5, "d31": -6.1, "d36": -19.4}, "elastic_constants_GPa": {"C11": 37.1, "C12": 7.6, "C13": 23.2, "C33": 35.4, "C44": 21.2, "C66": 12.2, "C16": 0.5}}, "ground_state": {"method": "r²SCAN+rVV10", "program": "dft", "energy_above_hull_meV_per_atom": 84, "magnetic_order": "none"}, "notes_on_the_results": {"notes": ["The longitudinal e is largest in size along (x, y, z) = (−0.30, 0.76, 0.58), at +0.14 C/m². Of that, −0.41 comes from the electrons with the atoms held, and +0.55 from the atoms' shifts.", "A plate's most nearly longitudinal thickness vibration has a coupling k² of up to 0.4%, with the plate's normal along (x, y, z) = (−0.30, 0.75, 0.59). Along it, the static permittivity with the cell held is 9.1, and the stiffness against stretching is 49 GPa. A shear thickness vibration's k² is up to 2.2%, with the normal along (x, y, z) = (0.61, 0.30, 0.73). Its motion is along (x, y, z) = (−0.62, −0.35, 0.70), with an e of 0.11 C/m² in size and a stiffness at zero field of 6.3 GPa. The static permittivity along that normal is 9.5.", "In a film that its substrate holds in the plane, the transverse coefficient e₃₁,f, which is the charge on its faces for a stretch in the plane, is up to 0.31 C/m² in size, with the film's normal along c. With that normal, e₃₁,f is −0.31 C/m² for a stretch along (x, y, z) = (0.90, 0.44, 0.00), against +0.31 for one across that. Of the −0.31, +0.50 comes from the electrons with the atoms held, and −0.81 from the atoms' shifts, to which the vibration at 110 cm⁻¹ (52% In and 44% S, by kinetic energy) gives −0.42. The harvesting figure e₃₁,f²/ε is up to 1.0 GPa, with the normal along (x, y, z) = (0.21, 0.11, 0.97), where the film's relative permittivity is 10.4.", "In size, the largest longitudinal d is 4.8 pC/N, along (x, y, z) = (0.73, 0.36, 0.58). The largest voltage coefficient g of a plate with electrodes on its faces, which is d over the free crystal's permittivity, both along its normal, is 58.0 mV m/N, along (x, y, z) = (0.76, 0.37, 0.54). The largest shear coefficient of any cut is 22.9 pC/N in size, with the field along c, and the shear in the plane normal to the field. The crystal isn't polar, so an equal pressure on all sides gives no polarisation.", "The electrons' and the atoms' parts largely cancel, so e and the figures that follow from it are rough."]}, "run_times": {"this_property": ["r²SCAN+rVV10 finite-difference Γ-point phonons with their ground state (6 atoms, 5×5×5 k-mesh): 37 s on 16 vCPUs (AMD EPYC).", "r²SCAN DFPT permittivity and Born charges with their ground state (6 atoms, 5×5×5 k-mesh, further k-points of its own for the field's response): 16 s on 4 vCPUs (Intel Xeon 6975P-C).", "r²SCAN+rVV10 single point with Berry-phase polarisation, 5 runs (6 atoms, 5×5×5 k-mesh): 26 to 62 s each on 4 vCPUs (AMD EPYC), summing to 4.2 min.", "Together these used 28 vCPU-minutes."]}}